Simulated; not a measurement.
{"formula": "Zr5Si4", "space_group": "P4_12_12", "property": "dilute substitutional solute", "of": {"solute": "La"}, "method": {"name": "r²SCAN supercell, relaxed in a fixed cell and corrected for its strain", "program": "dft", "known_error": "In pure non-magnetic metals, plain r²SCAN missed 22 measured heats of solution by 0.13 eV on average and up to 0.5, 32 changes of volume by 0.6 Å³ and up to 3.8, with transition metals' the worst, and 18 bindings with a vacancy by 0.07 eV and up to 0.2, and all three heats at saturation were 0.3 to 0.7 eV too high; no compound was checked."}, "notes": ["One atom of La took the place of one of Zr or Si in a supercell of 72 atoms that repeats every 10.1 Å, and the atoms were relaxed in the fixed cell. Each of five unlike sites was calculated.", "An element's sites are numbered in the order in which the structure lists them."], "values": {"replaces": "Zr", "site": ["Zr", "8b", 0.0009, 0.6485, 0.714], "heat_of_solution_from_its_element_eV": 0.27, "chemical_potential_of_the_replaced_atom_for_that_heat_from_its_element_eV": -0.72, "heat_of_solution_at_saturation_eV": 0.67, "change_of_volume_Å3_per_solute_atom": 13.9}, "structure": {"cell": {"a": 7.14, "c": 13.063}, "sites": [["Zr", "4a", 0.1758, 0.1758, 0], ["Zr", "8b", 0.0009, 0.6485, 0.714], ["Zr", "8b", 0.0012, 0.855, 0.1233], ["Si", "8b", 0.052, 0.3, 0.8116], ["Si", "8b", 0.1479, 0.7951, 0.9279]], "relaxed_in": "r²SCAN", "starting_structure": "a calculated one from the Materials Project"}, "ground_state": {"method": "r²SCAN", "program": "dft", "energy_above_hull_meV_per_atom": 0, "magnetic_order": "none"}, "notes_on_the_results": {"notes": ["Its heat of solution on Zr2 is 0.27 eV, counted from double hcp La (space group P6_3/mmc). That is for the growth of the host that favours the solute most, with a chemical potential, counted from the element at 0 K, of −0.72 eV for Zr, in equilibrium with solid ZrSi from the Materials Project and solid Zr₃Si₂ from the Materials Project. The heat would be 2.01 eV on Zr3, 2.02 eV on Zr1, 3.28 eV on Si2 and 3.97 eV on Si1, in the growth that favours each. At saturation the heat on Zr2 is 0.67 eV, with chemical potentials, counted from the elements at 0 K, of −0.40 eV for La and −0.72 eV for Zr, in equilibrium with solid ZrSi from the Materials Project, solid Zr₃Si₂ from the Materials Project and solid La₄Si₃ (structure by analogy). That heat depends on how stable solid La₄Si₃ really is, for which only a predicted structure was used. The higher the heat at saturation, the less dissolves.", "With the La on Zr2, relaxing moves the nearest atoms: 7 Si by 0.09 Å outwards on average; 2 Zr by 0.02 Å outwards. The La ends 0.07 Å off the site, and as nearest neighbours has 7 Si at 2.88 to 3.20 Å and 2 Zr at 3.35 to 3.40 Å. By the cell's stress and the host's bulk modulus, each atom of La would swell the crystal by 13.9 Å³, or 75% of a mean atom's volume. For the fixed cell's strain, 0.04 eV has been taken off its energy there. For a large misfit, larger cells changed the heats by up to 0.2 eV in our three tests, and may change them by more. This state has no moments, and no run started with one on the solute.", "On Zr3 the La would change the volume by +15.2 Å³, and has 6 Si at 2.75 to 2.96 Å and 2 Zr at 3.06 to 3.20 Å. On Zr1 it would change the volume by +11.4 Å³, and has 6 Si at 2.89 to 3.01 Å and 8 Zr at 3.03 to 3.36 Å. On Si2 it would change the volume by +12.3 Å³, and has 7 Zr at 2.66 to 3.18 Å and 1 Si at 2.89 Å. On Si1 it would change the volume by +11.1 Å³, and has 7 Zr at 2.68 to 3.07 Å and 1 Si at 2.90 Å.", "No site between the atoms was calculated. Each cell was relaxed again after the La had been pushed 0.3 Å off its place, so that no symmetry could hold it. That gained no more than 0.02 eV. A lower form may still have been missed. Zero-point motion and the entropy of vibrations are left out."]}, "run_times": {"this_property": ["Choice of a supercell: 2 s on 16 vCPUs (AMD EPYC).", "r²SCAN single point, 3 runs (36 atoms, 192 k-points): 95 s to 2.1 min each on 4 vCPUs (Intel Xeon 6975P-C), summing to 5.6 min.", "r²SCAN single point, 10 runs (72 atoms): from 76 s (18 k-points, spin-polarised) to 4.2 min (96 k-points) on 16 vCPUs (AMD EPYC), summing to 25 min.", "r²SCAN relaxation in a fixed cell, 15 runs (72 atoms, 18 k-points): from 41 s (4 steps) to 1.8 min (6 steps) on 16 vCPUs, summing to 19 min.", "Together these used 12 vCPU-hours.", "Its runs, timed or not, include those on the perfect crystal, but not any shared ones behind its elements' energies and its competing phases."]}}